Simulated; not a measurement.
{"formula": "CuGa5", "space_group": "I4/mcm", "property": "relaxed structure and formation energy", "method": {"name": "r²SCAN", "program": "dft", "known_error": "On alloys and other crystals with few anions or none in our tests, it missed measured formation enthalpies by 0.05 eV per atom and volumes by 1.5% on average. Its competing phases and elements may have used any of our builds. Put on one zero, their energies agreed within 0.13 meV per atom in nine of ten, but about one magnetic run in fifty ended in another state."}, "notes": ["A learned potential took the relaxation's first steps, and DFT finished it. No distortion of lower symmetry was looked for, except any that an order of spins or orbitals brings, so the crystal may be unstable against one.", "The hull is built from a list of measured and predicted phases of these elements, in the same method. Most of those were relaxed by a learned potential and then loosely by DFT, which in a few left the potential's cell as it was.", "In our tests the cohesive energies of 22 transition metals missed by 0.4 eV per atom on average, and a compound carries its elements' errors in proportion.", "The states at the Fermi level are averaged over about 0.1 eV.", "A label such as Ga1 counts that element's sites, in the structure's order.", "The formation energy is relative to fcc Cu and α-Ga.", "Our list of phases has no other structure of this formula, so none was compared."], "structure": {"cell": {"a": 6.332, "c": 9.942}, "sites": [["Cu", "4a", 0, 0, 0.25], ["Ga", "4c", 0, 0, 0], ["Ga", "16l", 0.1492, 0.6492, 0.1396]], "relaxed_in": "r²SCAN", "before_relaxation": {"source": "a calculated one from the Alexandria database", "space_group": "I4/mcm", "cell": {"a": 6.383, "c": 10.256}, "sites": [["Cu", "4a", 0, 0, 0.25], ["Ga", "4c", 0, 0, 0], ["Ga", "16l", 0.1498, 0.6498, 0.139]]}}, "values": {"formation_energy_eV_per_atom": 0.026, "energy_above_hull_meV_per_atom": 75, "cohesive_energy_eV_per_atom": 2.99, "band_gap_eV": 0.0, "states_at_fermi_level_per_eV_per_atom": 0.27, "unenhanced_sommerfeld_coefficient_mJ_per_K2_per_mol_of_atoms": 0.63, "density_g_per_cm3": 6.87, "volume_Å3_per_atom": 16.61, "magnetic_order": "none", "dimensions_of_bonding": 3, "is_polar": false, "nearest_neighbours_Å": {"Cu–Ga": 2.49}, "neighbours": {"Cu": "10 Ga (2 at 2.49 and 8 at 2.65 Å)", "Ga1": "2 Cu at 2.49 Å (180° apart) and 8 Ga at 2.78 Å", "Ga2": "2 Cu at 2.65 Å and 7 Ga at 2.67 to 2.90 Å"}, "lowest_mixture_of_other_formulas": [{"formula": "CuGa2", "space_group": "Fm-3m", "share_of_atoms": 0.5, "formation_energy_eV_per_atom": -0.099, "structure_is_by_analogy": true}, {"formula": "Ga", "share_of_atoms": 0.5}], "energy_above_that_mixture_meV_per_atom": 75}, "notes_on_the_results": {"notes": ["The CuGa₂ in the mixture lies 21 meV per atom below a measured form, which is in space group P4/mmm (COD 1524302).", "The relaxed crystal is itself among the listed phases, one from Alexandria.", "No moments survive from a start with parallel spins."]}, "run_times": {"relaxation_and_ground_state": ["The learned potential PET-MAD, first guess at the structure, which DFT may not use (12 atoms): 18 s on 4 vCPUs (AMD EPYC).", "r²SCAN single point, 4 runs (12 atoms): from 9 s (200 k-points, light settings) to 19 s (432 k-points) on 4 vCPUs (AMD EPYC), summing to 61 s.", "r²SCAN relaxation, 2 runs (12 atoms): 9 s (200 k-points, 5 steps) and 14 s (432 k-points, 6 steps) on 16 vCPUs (AMD EPYC).", "r²SCAN single point with band energies (12 atoms, 245 k-points, bands at 105 k-points): 8 s on 16 vCPUs (AMD EPYC).", "Together these used 14 vCPU-minutes."]}}